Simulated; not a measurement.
{"formula": "V3CP", "space_group": "Cmcm", "property": "shifts of the vibrations at Γ with pressure", "method": {"name": "harmonic modes at Γ, from force constants by perturbation theory in r²SCAN, in cells with 2% less and more volume, with the shape and atoms relaxed", "program": "The DFT code, with our own scripts for the modes and their slopes", "known_error": "In our only test on a metal, Sb, the slope was nearly twice the measured one, while in 14 insulators without moments, half of 62 measured slopes, all under 10 cm⁻¹ per GPa, were met within 0.4."}, "notes": ["A Grüneisen parameter is −d ln ν/d ln V, and a slope is that times the frequency over the bulk modulus, both at zero pressure and 0 K.", "In our tests on 20 non-magnetic metals in r²SCAN, 1.5 times the k-points along each axis changed the highest line's Grüneisen parameter by 3% or less in 18, and by 10 and 14% in the other two.", "In our tests, two codes' Grüneisen parameters differed by up to 0.15 for lines above 170 cm⁻¹, and mostly by up to 0.4 for those from 90 to 150, and none under 90 was compared.", "The k-points can move a metal's low modes far: in our tests a denser mesh raised one by half in one metal, and made a large imaginary one real in another."], "caution": "Some of these results are doubtful; see the notes after them.", "values": {"highest_mode_slope_cm-1_per_GPa": 3.7, "highest_mode_gruneisen_parameter": 1.14, "least_gruneisen_parameter_of_modes_from_50_cm-1": 0.66, "modes": [{"frequency_cm-1": 170, "symmetry": "B1u", "allowed_in": "infrared", "gruneisen_parameter": 1.38, "slope_cm-1_per_GPa": 1.0, "kinetic_energy_and_motion": "V 91%"}, {"frequency_cm-1": 177, "symmetry": "Ag", "allowed_in": "Raman", "gruneisen_parameter": 1.85, "slope_cm-1_per_GPa": 1.4, "kinetic_energy_and_motion": "V 84%, P 16%"}, {"frequency_cm-1": 182, "symmetry": "B2u", "allowed_in": "infrared", "gruneisen_parameter": 1.74, "slope_cm-1_per_GPa": 1.4, "kinetic_energy_and_motion": "V 96%"}, {"frequency_cm-1": 206, "symmetry": "B1g", "allowed_in": "Raman", "gruneisen_parameter": 1.47, "slope_cm-1_per_GPa": 1.3, "kinetic_energy_and_motion": "V 83%, P 17%"}, {"frequency_cm-1": 208, "symmetry": "Au", "allowed_in": "neither Raman nor infrared", "gruneisen_parameter": 1.5, "slope_cm-1_per_GPa": 1.3, "kinetic_energy_and_motion": "V 90%"}, {"frequency_cm-1": 216, "symmetry": "B3g", "allowed_in": "Raman", "gruneisen_parameter": 1.03, "slope_cm-1_per_GPa": 0.9, "kinetic_energy_and_motion": "V 99%"}, {"frequency_cm-1": 223, "symmetry": "B1g", "allowed_in": "Raman", "gruneisen_parameter": 2.26, "slope_cm-1_per_GPa": 2.2, "kinetic_energy_and_motion": "V 98%"}, {"frequency_cm-1": 234, "symmetry": "Ag", "allowed_in": "Raman", "gruneisen_parameter": 1.9, "slope_cm-1_per_GPa": 1.9, "kinetic_energy_and_motion": "V 96%"}, {"frequency_cm-1": 238, "symmetry": "B2u", "allowed_in": "infrared", "gruneisen_parameter": 1.78, "slope_cm-1_per_GPa": 1.8, "kinetic_energy_and_motion": "V 96%"}, {"frequency_cm-1": 238, "symmetry": "B1u", "allowed_in": "infrared", "gruneisen_parameter": 0.66, "slope_cm-1_per_GPa": 0.7, "kinetic_energy_and_motion": "V 84%"}, {"frequency_cm-1": 247, "symmetry": "B2g", "allowed_in": "Raman", "gruneisen_parameter": 2.22, "slope_cm-1_per_GPa": 2.4, "kinetic_energy_and_motion": "V 100%"}, {"frequency_cm-1": 252, "symmetry": "B3u", "allowed_in": "infrared", "gruneisen_parameter": 1.92, "slope_cm-1_per_GPa": 2.1, "kinetic_energy_and_motion": "V 98%"}, {"frequency_cm-1": 254, "symmetry": "B3g", "allowed_in": "Raman", "gruneisen_parameter": 2.27, "slope_cm-1_per_GPa": 2.5, "kinetic_energy_and_motion": "V 72%, P 28%"}, {"frequency_cm-1": 315, "symmetry": "Ag", "allowed_in": "Raman", "gruneisen_parameter": 2.17, "slope_cm-1_per_GPa": 2.9, "kinetic_energy_and_motion": "V 87%"}, {"frequency_cm-1": 345, "symmetry": "B3g", "allowed_in": "Raman", "gruneisen_parameter": 1.78, "slope_cm-1_per_GPa": 2.6, "kinetic_energy_and_motion": "V 63%, P 37%"}, {"frequency_cm-1": 368, "symmetry": "B1u", "allowed_in": "infrared", "gruneisen_parameter": 2.13, "slope_cm-1_per_GPa": 3.4, "kinetic_energy_and_motion": "P 75%, V 24%"}, {"frequency_cm-1": 374, "symmetry": "B2u", "allowed_in": "infrared", "gruneisen_parameter": 1.53, "slope_cm-1_per_GPa": 2.5, "kinetic_energy_and_motion": "P 79%, V 21%"}, {"frequency_cm-1": 378, "symmetry": "Ag", "allowed_in": "Raman", "gruneisen_parameter": 1.86, "slope_cm-1_per_GPa": 3.0, "kinetic_energy_and_motion": "P 67%, V 33%"}, {"frequency_cm-1": 392, "symmetry": "B1g", "allowed_in": "Raman", "gruneisen_parameter": 2.12, "slope_cm-1_per_GPa": 3.6, "kinetic_energy_and_motion": "P 81%, V 19%"}, {"frequency_cm-1": 403, "symmetry": "B3g", "allowed_in": "Raman", "gruneisen_parameter": 1.93, "slope_cm-1_per_GPa": 3.3, "kinetic_energy_and_motion": "V 66%, P 34%"}, {"frequency_cm-1": 406, "symmetry": "B3u", "allowed_in": "infrared", "gruneisen_parameter": 1.73, "slope_cm-1_per_GPa": 3.0, "kinetic_energy_and_motion": "P 84%"}, {"frequency_cm-1": 576, "symmetry": "B3u", "allowed_in": "infrared", "gruneisen_parameter": 1.51, "slope_cm-1_per_GPa": 3.7, "kinetic_energy_and_motion": "C 91%; stretches V–C"}, {"frequency_cm-1": 591, "symmetry": "Au", "allowed_in": "neither Raman nor infrared", "gruneisen_parameter": 1.51, "slope_cm-1_per_GPa": 3.8, "kinetic_energy_and_motion": "C 90%; stretches V–C"}, {"frequency_cm-1": 619, "symmetry": "B1u", "allowed_in": "infrared", "gruneisen_parameter": 1.36, "slope_cm-1_per_GPa": 3.6, "kinetic_energy_and_motion": "C 92%; stretches V–C"}, {"frequency_cm-1": 637, "symmetry": "B2u", "allowed_in": "infrared", "gruneisen_parameter": 1.32, "slope_cm-1_per_GPa": 3.6, "kinetic_energy_and_motion": "C 92%; stretches V–C"}, {"frequency_cm-1": 735, "symmetry": "B1u", "allowed_in": "infrared", "gruneisen_parameter": 1.37, "slope_cm-1_per_GPa": 4.3, "kinetic_energy_and_motion": "C 83%, V 17%; stretches V–C"}, {"frequency_cm-1": 749, "symmetry": "B2u", "allowed_in": "infrared", "gruneisen_parameter": 1.14, "slope_cm-1_per_GPa": 3.7, "kinetic_energy_and_motion": "C 98%; stretches V–C"}], "bulk_modulus_GPa": 233, "percent_change_of_axes_for_1_percent_of_volume": {"a": 0.32, "b": 0.49, "c": 0.19}}, "structure": {"cell": {"a": 3.108, "b": 9.623, "c": 7.479}, "sites": [["V", "4c", 0, 0.0641, 0.25], ["V", "8f", 0, 0.3648, 0.0551], ["C", "4a", 0, 0, 0], ["P", "4c", 0, 0.746, 0.25]], "relaxed_in": "r²SCAN", "starting_structure": "a calculated one from the Materials Project"}, "ground_state": {"method": "r²SCAN", "program": "dft", "energy_above_hull_meV_per_atom": 11, "magnetic_order": "none"}, "notes_on_the_results": {"notes": ["If it's really a metal, free electrons largely hide the infrared lines.", "A separate calculation of its harmonic spectrum, by frozen waves, found no imaginary mode at its own wavevectors."]}, "run_times": {"this_property": ["r²SCAN relaxation in a fixed cell, 6 runs (10 atoms, 800 k-points): from 9 s (2 steps) to 19 s (4 steps) on 16 vCPUs (AMD EPYC), summing to 92 s.", "r²SCAN DFPT Γ-point phonons with their ground state, 3 runs (10 atoms, 800 k-points): 12 to 14 min each on 16 vCPUs (AMD EPYC), summing to 40 min.", "Together these used 11 vCPU-hours."]}}